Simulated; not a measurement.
{"formula": "Ti2CoPt2CuAl2", "space_group": "P-4m2", "property": "magnetocrystalline anisotropy and orbital moments", "method": {"name": "r²SCAN with spin–orbit coupling, in the projected form, by second variation, summed by tetrahedra", "program": "dft", "known_error": "On 20 ferromagnetic metals in our tests, given their measured structures and orders, it had the measured easy direction for 16 and the anisotropy constant within a factor of two for 10, but another order can reverse its sign. r²SCAN has no unique form for spins that can tilt. On 60 random magnets with small cells, in the DFT code but with smearing, older PAW data and coarser k-meshes, the spin–orbit part in its multicollinear form, which we trust less, differed from the projected form's by a median of 21%, and had the other sign for 6. In the projected form, second variation came within 10% of self-consistent runs for 56 of the 58 of those that had both."}, "notes": ["These values belong to the calculated collinear order, which may well not be the real one, and another order would have others.", "With so heavy an element, second variation can be a third off a self-consistent result.", "The anisotropy is for 0 K, and includes the dipolar energy. We haven't tested the orbital moments against measurements.", "An element's sites are numbered as they come in the structure.", "The remaining notes are on the crystal's structure and ground state.", "r²SCAN can give a metal moments that are too large, or that the real one lacks, and can choose the wrong order."], "caution": "The crystal's structure or ground state is in some doubt; see the notes after the results.", "structure": {"cell": {"a": 4.323, "c": 6.046}, "sites": [["Ti", "2g", 0, 0.5, 0.248], ["Co", "1a", 0, 0, 0], ["Pt", "1b", 0.5, 0.5, 0], ["Pt", "1d", 0, 0, 0.5], ["Cu", "1c", 0.5, 0.5, 0.5], ["Al", "2g", 0, 0.5, 0.7507]], "relaxed_in": "r²SCAN", "starting_structure": "a calculated one from the Open Quantum Materials Database"}, "values": {"anisotropy_constant_MJ_per_m3": 0.19, "anisotropy_energy_meV_per_magnetic_atom": 0.13, "easy_axis": "a", "hard_axis": "c", "direction_is_clear_of_the_k_point_error": true, "orbital_moments_μB": {"spins along a": {"Ti": 0.011, "Co": 0.04, "Pt2": 0.011}, "spins along b": {"Ti": -0.005, "Co": 0.037, "Pt2": 0.006}}}, "ground_state": {"method": "r²SCAN", "program": "dft", "energy_above_hull_meV_per_atom": 0, "magnetic_order": "antiferromagnetic", "kind_of_order_is_decided_in_this_method": false}, "notes_on_the_results": {"notes": ["In the calculated order, spins are opposed in half of the Co–Co pairs at 4.32 Å and in none at 6.05 Å. The real crystal's pattern can be another.", "Spin–orbit coupling is added to the collinear state by second variation. In r²SCAN the spin moments within atomic spheres are Co ±1.71, Pt2 ±0.05 μB.", "The easiest direction is a. Spins along b cost 0.135 meV per magnetic atom more, and along c, the hardest, 0.187. The barrier between the first two is K = 0.191 MJ/m³, to within about 0.006 from the k-points and how they are summed. The order has less symmetry than the crystal, and this is for the domain whose spins are reversed by the shortest step along b and kept by that along a.", "In meV per magnetic atom, the energy along b less that along a is made of +0.117 from spin–orbit coupling in second variation with smearing, +0.007 from removing the smearing and +0.011 from the dipolar fields between the atoms (without a sample's shape). Half the change in each element's spin–orbit energy is Ti +0.012, Co +0.094, Pt +0.032, Cu −0.004, Al −0.002. That splits what two elements cause together equally between them, and would add up to the first part if second order were exact.", "Orbital moments are means over a site's atoms, projected on orthogonalised (Löwdin) atomic orbitals, in second variation, and positive where parallel to the atom's spin.", "The dipolar part is summed over the spin density of the run without spin–orbit coupling. It leaves out each atom's field on itself, taking an atom to be all the points that lie nearest to it.", "In its projected form, r²SCAN sees the spin density only along the direction that is being tested, so a tilt of the spins away from that direction has no exchange field.", "The finest k-mesh has 1,728 points. The directions' energies are summed on it by tetrahedra, which have no smearing but converge more slowly with the k-mesh. The density, the spin and orbital moments and the elements' shares have a Gaussian smearing of 0.1 eV. The PAW data and the cutoff, of 627 eV, are the defaults of the DFT code.", "The remaining notes are on the crystal's structure and ground state.", "The magnetic order is undecided, since the lowest states are too close to rank with confidence."]}, "run_times": {"this_property": ["r²SCAN single point (16 atoms, 216 k-points, spin-polarised): 36 s on 8 vCPUs (AMD EPYC).", "NumPy and SciPy, dipolar sum over the spin density: 5 s on 8 vCPUs (AMD EPYC).", "r²SCAN single point with force-theorem magnetic anisotropy, continued from the converged state (16 atoms, 216 k-points, 1,728-point k-mesh for the non-self-consistent bands, spin-polarised): 7.7 min on 8 vCPUs (AMD EPYC).", "Together these used 67 vCPU-minutes."]}}